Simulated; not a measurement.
{"formula": "CaMnOS", "space_group": "Cmc2_1", "property": "Bader charges", "method": {"name": "r²SCAN, with Bader's analysis of the density", "program": "our DFT code", "known_error": "In our tests on over 100 crystals, our DFT code's and VASP's mean charges of an element differed by 0.01 e in the median, and by about 0.3 e at most, in perchlorates, where our DFT code's match a calculation with all the electrons."}, "notes": ["A Bader charge is not an oxidation state: in a salt it's usually smaller, and in an alloy it also counts how the atoms share the space.", "Our own script averages the atoms' charges, and gives any maximum of the density on a bond between two like atoms of a non-metal or metalloid to those atoms.", "The remaining notes are on the crystal's structure and ground state.", "r²SCAN can choose the wrong magnetic order, or give one to a crystal that really has none."], "caution": "The crystal's structure or ground state is in some doubt; see the notes after the results.", "structure": {"cell": {"a": 3.765, "b": 13.369, "c": 5.754}, "sites": [["Ca", "4a", 0, 0.1643, 0], ["Mn", "4a", 0, 0.4408, 0.0922], ["O", "4a", 0, 0.429, 0.4382], ["S", "4a", 0, 0.1675, 0.4936]], "relaxed_in": "r²SCAN", "starting_structure": "a calculated one from the Open Quantum Materials Database"}, "values": {"mean_charges_e": {"Ca": 1.55, "Mn": 1.29, "O": -1.42, "S": -1.42}, "mean_basin_volumes_Å3": {"Ca": 12.9, "Mn": 13.1, "O": 16.1, "S": 30.2}}, "ground_state": {"method": "r²SCAN", "program": "our DFT code", "energy_above_hull_meV_per_atom": 0, "magnetic_order": "antiferromagnetic"}, "notes_on_the_results": {"notes": ["The remaining notes are on the crystal's structure and ground state.", "Without a U, the gap in r²SCAN of a compound with moments on an open d shell can be several times too narrow."]}, "run_times": {"this_property": ["Our DFT code, r²SCAN single point with Bader charges (16 atoms, 150 k-points, spin-polarised): 36 s on 16 vCPUs (AMD EPYC)."]}}